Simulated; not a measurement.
{"formula": "LiRhH3", "space_group": "Pm-3m", "property": "optical response and colour of a metal", "method": {"name": "r²SCAN", "program": "dft", "known_error": "In our tests on 21 metals, its reflectance near 633 nm missed the measured one by 4 percentage points in the median, but by 19 to 28 in copper, TiN and AuAl₂, and in an earlier test by 38 in VN."}, "notes": ["The spectrum is that of independent particles, without local fields or spin–orbit coupling. The free electrons' damping isn't calculated, but taken as 0.1 eV. The transitions between bands are smeared by 0.1 eV, and their lifetimes, which would smooth peaks and dips, are left out.", "A reflectance is a flat surface's at normal incidence, and the colour is that of its mirror reflection in daylight. They and ε are means over polarisations. The film is free-standing and has that mean ε, and the sunlight is AM1.5G. The sphere is far smaller than the wavelength, and a value for a range is a mean over photon energy. The dip is the lowest clear local minimum from 390 to 750 nm, and its place is only rough.", "The lowest plasmon is taken as the first energy at which ε₁ rises through zero with an ε₂ under 2, or under 5 if that zero is sharp. The strongest peak of energy loss can lie far higher."], "structure": {"cell": {"a": 3.399}, "sites": [["Li", "1a", 0, 0, 0], ["Rh", "1b", 0.5, 0.5, 0.5], ["H", "3c", 0, 0.5, 0.5]], "relaxed_in": "r²SCAN", "starting_structure": "a calculated one, made by putting other elements into a structure from the Materials Project or the Crystallography Open Database and relaxing it with the learned potential PET-OMat"}, "values": {"unscreened_plasma_energy_of_free_electrons_eV": 6.55, "lowest_plasmon_eV": 3.91, "interband_onset_eV": null, "width_of_clear_window_above_plasmon_eV": 0.0, "reflectance_percent": {"450 nm": 54, "550 nm": 41, "633 nm": 57, "650 nm": 61}, "permittivity_at_633_nm": {"ε1": -4.4, "ε2": 4.8}, "dip_in_reflectance": {"wavelength_nm": 500, "reflectance_percent": 38}, "interband_ε2": {"0.5 eV": 3.5, "0.75 eV": 3.8, "1 eV": 4.3, "1.25 eV": 4.3, "1.5 eV": 4.0, "2 eV": 4.3, "3 eV": 4.1, "5 eV": 2.4}, "plasmonic_quality_−ε1/ε2_at_633_nm": 0.93, "colour_CIELAB": {"L*": 72, "a*": 16, "b*": -7, "C*": 17}, "sunlight_absorbed_by_an_opaque_piece_percent": 31, "daylight_through_a_10_nm_film_percent": 56, "absorption_of_a_small_sphere_in_water_um2_per_um3": {"400 to 700 nm": 43, "700 to 1350 nm": 7.0}, "mean_interband_ε2_from_800_to_2500_nm": 4.0}, "ground_state": {"method": "r²SCAN", "program": "dft", "energy_above_hull_meV_per_atom": 0, "magnetic_order": "none"}, "notes_on_the_results": {"notes": ["With the transitions between bands, the lowest plasmon lies at 3.91 eV, where the mean ε₁ rises through zero and ε₂, with the free electrons' part, is 1.6.", "Up to 8 eV, the mean ε₂ of the transitions between bands has local peaks of 9.3 at 2.7 eV, 4.1 at 5.6 eV and 3.6 at 7.7 eV. It is already over 1 at 0.3 eV, the lowest energy that is looked at, so no onset is given. It is over 1 at the plasmon, so no clear window, in which it would stay under 1, opens there.", "Between 0.5 and 5 eV, a small sphere of it in water absorbs with its most prominent peak at 3.39 eV, where its cross-section for each volume is 105 μm² per μm³ and ε is −2.1 + 2.7i. The sphere's plasmon needs ε₁ near −3.5 and a small ε₂."]}, "run_times": {"this_property": ["r²SCAN single point with independent-particle optics (5 atoms, 1,458 k-points, 34 bands, k·p interpolation between the k-points): 8 s on 4 vCPUs (AMD EPYC)."]}}